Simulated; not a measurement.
{"series": "Mo(CH3NCH2)* → Mo* + CH3NCH2*, on the clean faces of conductors", "what_changes": "the face", "about": "These values are gathered from the members' own records, and the series may have further members that aren't given here. A pair of members is compared in the methods that have both. The methods disagree on it if two put it in opposite orders, each by more than any stated margin, and it's otherwise too close to tell if one is within that margin. Signs are counted likewise. A percentage is null where the mean size is within the margin. Agreement between methods doesn't show that they're right.", "quantities": [{"quantity": "the reaction's energy, in eV", "methods_and_checks": ["Plane-wave PAW DFT. rev-vdW-DF2 made the structures and vibrations, from starts that learned potentials proposed, and r²SCAN+rVV10, optB88-vdW and RPBE are single points on those structures. optB88-vdW is close kin to rev-vdW-DF2, so their agreement shows little, and RPBE has no dispersion, so it binds large fragments too weakly. A star marks what is adsorbed. Each fragment is alone in its cell on a clean face, where a film that grows is crowded and rough. Energies are electronic, with no zero-point energy unless they say so. Against 9 binding energies of H, O and small molecules on Ru, Rh and Ir, derived from measurements, the mean absolute error was 0.33 eV (29% of the mean size) in rev-vdW-DF2, 0.49 (43%) in r²SCAN+rVV10, 0.33 (29%) in optB88-vdW and 0.29 (25%) in RPBE. In rev-vdW-DF2, all of them were too strong. RPBE's error is mostly that of NH₃ and two alkanes, which it binds too weakly or not at all. In rev-vdW-DF2, 7 differences between them of over 0.2 eV (0.61 on average) were 25% off, and 100% had the right sign. So rev-vdW-DF2 missed our pass mark (0.2 eV and 25%, with differences under 50% off and 85% right in sign). Trends between faces are barely tested. No measured case had a halogen, a precursor or a large ligand, or was on Mo or a compound. In all 26 whole reactions that were checked against tabulated enthalpies (of metal halides, carbonyls and RuO₄), all four methods put the way from the gaseous precursor to the film too far uphill, by a mean 1.6 to 1.9 eV a molecule (47% to 57% of the mean size). Their spread doesn't show this error, and how it's shared among the steps is unknown."], "members": [{"member": "Mo(110)", "rev-vdW-DF2": -0.16, "r²SCAN+rVV10": -0.2, "optB88-vdW": -0.18, "RPBE": -0.21}, {"member": "Mo(111)", "rev-vdW-DF2": -0.06, "r²SCAN+rVV10": -0.03, "optB88-vdW": -0.06, "RPBE": 0.01}, {"member": "Mo(321)", "rev-vdW-DF2": 0.03, "r²SCAN+rVV10": 0.06, "optB88-vdW": 0.06, "RPBE": 0.12}, {"member": "Mo₃Si(110)", "rev-vdW-DF2": 0.45, "r²SCAN+rVV10": 0.52, "optB88-vdW": 0.45, "RPBE": 0.58}, {"member": "Mo₅Si₃(110)", "rev-vdW-DF2": 0.02, "r²SCAN+rVV10": -0.03, "optB88-vdW": 0.01, "RPBE": 0.03}, {"member": "hexagonal MoSi₂(10-11)", "rev-vdW-DF2": 0.15, "r²SCAN+rVV10": 0.38, "optB88-vdW": 0.06, "RPBE": 0.48}, {"member": "tetragonal MoSi₂(110)", "rev-vdW-DF2": -0.02, "r²SCAN+rVV10": -0.05, "optB88-vdW": -0.02, "RPBE": 0.16}, {"member": "tetragonal MoSi₂(112)", "rev-vdW-DF2": 0.83, "r²SCAN+rVV10": 0.86, "optB88-vdW": 0.77, "RPBE": 0.79}, {"member": "β-Mo₂N(001)", "rev-vdW-DF2": -0.02, "r²SCAN+rVV10": 0.23, "optB88-vdW": -0.02, "RPBE": 0.14}], "agreement": {"margin": 0.05, "all methods but RPBE": {"on_each_member's_sign": {"agree": 4, "disagree": 0, "too_close_to_tell": 5}, "on_each_pair's_order": {"agree": 25, "disagree": 1, "too_close_to_tell": 10}}, "all methods": {"on_each_member's_sign": {"agree": 4, "disagree": 0, "too_close_to_tell": 5}, "on_each_pair's_order": {"agree": 25, "disagree": 1, "too_close_to_tell": 10}}, "r²SCAN+rVV10 against rev-vdW-DF2": {"on_each_member's_sign": {"agree": 4, "disagree": 0, "too_close_to_tell": 5}, "on_each_pair's_order": {"agree": 27, "disagree": 0, "too_close_to_tell": 9}, "mean_difference": 0.0578, "mean_absolute_difference_as_percent_of_the_mean_size": 43.7, "mean_absolute_difference_in_changes_between_members_as_percent_of_their_mean_size": 37.6}, "optB88-vdW against rev-vdW-DF2": {"on_each_member's_sign": {"agree": 5, "disagree": 0, "too_close_to_tell": 4}, "on_each_pair's_order": {"agree": 26, "disagree": 0, "too_close_to_tell": 10}, "mean_difference": -0.0167, "mean_absolute_difference_as_percent_of_the_mean_size": 12.1, "mean_absolute_difference_in_changes_between_members_as_percent_of_their_mean_size": 12.1}, "RPBE against rev-vdW-DF2": {"on_each_member's_sign": {"agree": 4, "disagree": 0, "too_close_to_tell": 5}, "on_each_pair's_order": {"agree": 27, "disagree": 0, "too_close_to_tell": 9}, "mean_difference": 0.0978, "mean_absolute_difference_as_percent_of_the_mean_size": 60.9, "mean_absolute_difference_in_changes_between_members_as_percent_of_their_mean_size": 43.2}}}, {"quantity": "the barrier, as the rise from the reactants to the highest of them, the top and the products, in eV", "methods_and_checks": ["Plane-wave PAW DFT. rev-vdW-DF2 made the structures and vibrations, from starts that learned potentials proposed, and r²SCAN+rVV10, optB88-vdW and RPBE are single points on those structures. optB88-vdW is close kin to rev-vdW-DF2, so their agreement shows little, and RPBE has no dispersion, so it binds large fragments too weakly. A star marks what is adsorbed. Each fragment is alone in its cell on a clean face, where a film that grows is crowded and rough. Energies are electronic, with no zero-point energy unless they say so. Against 15 barriers of small molecules on Ru, Rh, Ir and NiAl, derived from measurements (three are those of functionals that match molecular beams, one of them RPBE), the mean absolute error was 0.41 eV (46% of the mean size) in rev-vdW-DF2, 0.50 (55%) in r²SCAN+rVV10, 0.35 (39%) in optB88-vdW and 0.16 (18%) in RPBE. On average rev-vdW-DF2 put the 7 from the gas 0.56 eV (77%) too low, the 5 splittings on the surface 0.29 eV (31%) too low and the 3 recombinations 0.28 eV (22%) too high. In rev-vdW-DF2, 29 differences between them of over 0.2 eV (0.87 on average) were 58% off, and 86% had the right sign. So rev-vdW-DF2 missed our pass mark (0.2 eV and 25%, with differences under 50% off and 85% right in sign). RPBE met it. Trends between faces are barely tested. No measured case had a halogen, a precursor or a large ligand, or was on Mo or a silicide. In all 26 whole reactions that were checked against tabulated enthalpies (of metal halides, carbonyls and RuO₄), all four methods put the way from the gaseous precursor to the film too far uphill, by a mean 1.6 to 1.9 eV a molecule (47% to 57% of the mean size). Their spread doesn't show this error, and how it's shared among the steps is unknown."], "members": [{"member": "Mo(110)", "rev-vdW-DF2": 0.49, "r²SCAN+rVV10": 0.5, "optB88-vdW": 0.45, "RPBE": 0.47}, {"member": "Mo(111)", "rev-vdW-DF2": 0.65, "r²SCAN+rVV10": 0.71, "optB88-vdW": 0.61, "RPBE": 0.52}, {"member": "Mo(321)", "r²SCAN+rVV10": 0.36, "optB88-vdW": 0.28, "RPBE": 0.36}, {"member": "Mo₃Si(110)", "rev-vdW-DF2": 1.09, "r²SCAN+rVV10": 1.17, "optB88-vdW": 1.05, "RPBE": 1.16}, {"member": "Mo₅Si₃(110)", "rev-vdW-DF2": 1.53, "r²SCAN+rVV10": 1.6, "optB88-vdW": 1.54, "RPBE": 1.52}, {"member": "hexagonal MoSi₂(10-11)", "note": "The top moves an atom of the slab by 1.2 Å, so it doesn't simply lie on the face as that was cut.", "rev-vdW-DF2": 1.06, "r²SCAN+rVV10": 1.27, "optB88-vdW": 0.94, "RPBE": 1.22}, {"member": "tetragonal MoSi₂(110)", "note": "On a rigid slab the saddle has no imaginary mode, so its lowest one is left out of the rates.", "rev-vdW-DF2": 0.69, "r²SCAN+rVV10": 0.75, "optB88-vdW": 0.64, "RPBE": 0.82}, {"member": "tetragonal MoSi₂(112)", "note": "In DFT a rough band between a minimum of the reactants and one of the products showed no saddle above both, so the top is the highest minimum on it.", "rev-vdW-DF2": 1.45, "r²SCAN+rVV10": 1.57, "optB88-vdW": 1.39, "RPBE": 1.36}, {"member": "β-Mo₂N(001)", "rev-vdW-DF2": 0.7, "r²SCAN+rVV10": 0.86, "optB88-vdW": 0.63, "RPBE": 0.67}]}]}